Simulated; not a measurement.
{"formula": "Tl3Mn2PdCl9", "space_group": "P-3m1", "property": "Bader charges", "method": {"name": "r²SCAN+U+rVV10 (U = 1.7 eV on Mn), with Bader's analysis of the density", "program": "our DFT code", "known_error": "In our tests on over 100 crystals, our DFT code's and VASP's mean charges of an element differed by 0.01 e in the median, and by about 0.3 e at most, in perchlorates, where our DFT code's match a calculation with all the electrons."}, "notes": ["Sites are numbered by element in the order of the structure's list, and are given only where an element's atoms differ by 0.05 e or more.", "A Bader charge is not an oxidation state: in a salt it's usually smaller, and in an alloy it also counts how the atoms share the space.", "Our own script averages the atoms' charges, and gives any maximum of the density on a bond between two like atoms of a non-metal or metalloid to those atoms.", "The values leave out spin–orbit coupling.", "The remaining notes are on the crystal's structure and ground state.", "r²SCAN+U+rVV10 can choose the wrong magnetic order, or give one to a crystal that really has none."], "caution": "The crystal's structure or ground state is in some doubt; see the notes after the results.", "structure": {"cell": {"a": 7.022, "c": 8.599}, "sites": [["Tl", "1a", 0, 0, 0], ["Tl", "2d", "1/3", "2/3", 0.3392], ["Mn", "2d", "1/3", "2/3", 0.8327], ["Pd", "1b", 0, 0, 0.5], ["Cl", "3e", 0.5, 0, 0], ["Cl", "6i", 0.1675, 0.8325, 0.6677]], "relaxed_in": "r²SCAN+U+rVV10 (U = 1.7 eV on Mn)", "starting_structure": "a calculated one from the Alexandria database"}, "values": {"mean_charges_e": {"Tl": 0.81, "Mn": 1.47, "Pd": 0.85, "Cl": -0.69}, "charges_of_unlike_sites_e": {"Cl1": -0.75, "Cl2": -0.66}, "mean_basin_volumes_Å3": {"Tl": 30.5, "Mn": 10.5, "Pd": 15.1, "Cl": 26.6}}, "ground_state": {"method": "r²SCAN+U+rVV10", "program": "our DFT code", "energy_above_hull_meV_per_atom": 27, "magnetic_order": "antiferromagnetic"}, "notes_on_the_results": {"notes": ["The remaining notes are on the crystal's structure and ground state.", "The crystal has moments on Pd, which has no U, and in our tests on such compounds the gap in r²SCAN+U+rVV10 was typically a third of HSE06's."]}, "run_times": {"this_property": ["Our DFT code, r²SCAN+U+rVV10 single point with Bader charges (30 atoms, 72 k-points, spin-polarised): 69 s on 16 vCPUs (Intel Xeon)."]}}